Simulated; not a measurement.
{"formula": "ZnCo4S8", "space_group": "F-43m", "property": "orbital make-up of the electronic states", "method": {"name": "r²SCAN, with Löwdin's projections of the states", "program": "our DFT code", "known_error": "In our tests on 61 crystals, our DFT code and VASP agreed within 0.05 eV on a centre and 1 point on a share nine times in ten, but another choice of orbitals often changes a share by 10 to 60% of itself, and typically moves a centre by 0.1 eV, or by 0.3 for an early metal's d and 0.7 for a metal's p."}, "notes": ["Our DFT code projects the states on free atoms' orbitals, made orthogonal by Löwdin's method, and our own script averages over energy, so counts and shares are approximate.", "A shell's centre is the mean energy of the middle 80% of its filled states, over all its element's atoms, and its marks are the means around their 10% and 90% points. Its count includes its share of the bonds, so a formally empty shell has one too.", "In our tests against measurement (in arXiv:1505.05245 and arXiv:2007.11150), r²SCAN put the d states of Zn and Cd 1.6 to 3.2 eV too high.", "Energies are from the Fermi level, and states are counted down to −12 eV, or −17 for Zn 3d and S 3p. A shell may have gaps between its marks, so its centre is a mean and needn't be a level. Weight in a distant band can pull a mark far out, and the centre too.", "Densities of states are of both spins, and are converged to about 5%, except beside narrow peaks and in dips. Those at the Fermi level are averaged over about 0.1 eV, so beside a steep edge they take in its tail.", "The rest of the states lies in shells that aren't named, such as most elements' outer s, or in no orbital, as between the atoms. Most metals' empty p shells aren't projected on, so their neighbours' counts and shares take in part of that weight."], "values": {"filled_shells": {"Zn 3d": {"electrons_per_atom": 9.9, "centre_eV": -7.11, "lower_mark_eV": -7.4, "upper_mark_eV": -5.9}, "Co 3d": {"electrons_per_atom": 7.6, "centre_eV": -1.74, "lower_mark_eV": -4.2, "upper_mark_eV": -0.5}, "S 3p": {"electrons_per_atom": 4.5, "centre_eV": -3.52, "lower_mark_eV": -6.0, "upper_mark_eV": -0.8}}, "states_at_the_fermi_level_per_eV_per_atom": 0.89, "mean_states_per_eV_per_atom_in_ranges_from_the_fermi_level": {"−1.5 to 0 eV": 1.25, "−0.3 to 0 eV": 0.69, "0 to 0.3 eV": 0.52, "0 to 1.5 eV": 0.17}, "shares_at_the_fermi_level_percent": {"S 3p": 57, "Co 3d": 40, "Zn 3d": 1, "the rest": 2}, "states_at_the_fermi_level_per_eV_per_atom_of_its_element": {"Zn 3d": 0.068, "Co 3d": 1.15, "S 3p": 0.83}}, "structure": {"cell": {"a": 9.476}, "sites": [["Zn", "4a", 0, 0, 0], ["Co", "16e", 0.3776, 0.3776, 0.3776], ["S", "16e", 0.1389, 0.1389, 0.1389], ["S", "16e", 0.6122, 0.6122, 0.6122]], "relaxed_in": "r²SCAN", "starting_structure": "a calculated one from the Alexandria database"}, "ground_state": {"method": "r²SCAN", "program": "our DFT code", "energy_above_hull_meV_per_atom": 81, "magnetic_order": "none"}, "notes_on_the_results": {"notes": ["Within 1.5 eV of the Fermi level the density of states, per eV and atom and averaged over about 0.1 eV, is highest (2.88) at −1.00 eV. It stays above half of that from −1.13 to −0.83 eV. Unaveraged, it is under 0.002, as in a gap or a very light band, from about +0.18 to +1.13 eV."]}, "run_times": {"this_property": ["Our DFT code, r²SCAN single point with density of states (13 atoms, 7×7×7 k-mesh, 12×12×12 k-mesh for the density of states): 29 s on 16 vCPUs (Intel Xeon)."]}}